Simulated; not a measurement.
{"property": "hyperfine couplings of a paramagnetic defect, as ESR and ENDOR would see them", "host": "polar orthorhombic HfO₂", "formula": "HfO2", "defect": "La on a site of Hf next to Y on a site of Hf", "symbol": "La_Hf–Y_Hf", "charge": -1, "spin_S": "1/2", "method": "Every coupling is calculated by DFT, and not measured, in the plane-wave PAW program VASP 6.6.1 (a patched build), with the tensors as in Szász, Hornos, Marsman and Gali (Phys. Rev. B 88, 075202). Each is under its method's name: the screened hybrid HSE06; DD-PBE0, an unscreened hybrid with a share of 1/ε∞ = 0.212 of exact exchange (with ε∞ from r²SCAN in our DFT code); the meta-GGA r²SCAN; or the GGA PBEsol. With less exact exchange a trapped carrier tends to spread further. The cell has 144 sites, on r²SCAN's lattice from our DFT code, with the Γ point alone, a cutoff of 400 eV and the PAW files Hf_sv, La_GW, O and Y_sv. The starting structure and the spin came from an earlier search over sites, shapes and spins, in r²SCAN and HSE06 in our DFT code. HSE06 relaxed it at that spin, aiming at forces under 0.05 eV/Å. Each method was then made self-consistent at that one structure and spin, from HSE06's orbitals. The contact term includes VASP's perturbative term for the core's polarisation at O, which VASP finds with a GGA's potential in every method. It leaves out the frozen core's polarisation at Hf, La and Y. No quadrupole coupling is given for La and Hf, as the field gradient there depends too much on the PAW file or on spin–orbit coupling. The calculation is scalar-relativistic, with no spin–orbit coupling, and so has no g shift and no orbital term. It has no vibrations either. Nuclear spins, moments and abundances are from EasySpin's table, after Stone (IAEA INDC(NDS)-0658 and 0650).", "lab_check": "For nuclei other than transition-metal guests' own, the method passed its check against 73 measured couplings of 45 centres: HSE06's median error in a coupling's size was 7%, with 65 within 30%. DD-PBE0's was 7%, r²SCAN's 10% and PBEsol's 19%. HSE06's median error in 16 measured quadrupole couplings' sizes was 8%, and 58 of 71 centres had the point group of their source's model. Signs weren't checked, and many of the measured values were read from abstracts or from others' tables. Another 8 measured centres have no finished calculation.", "known_error": "In tests in HSE06 on a few centres, the largest coupling of the atom with the most spin changed by up to 7% in a cell twice as large (5 centres, in SiC, AlN, Si₃N₄ and HfO₂), by up to 3% with a higher cutoff and finer grids (9 centres), and by under 1% when relaxed further (10). In the first two of those tests, weaker couplings changed by up to 11% and 6%. All of those were at the Γ point. For five more centres in smaller cells of InGaZnO₄, In₂O₃ and ZnO, three of them at a mean-value point, the higher cutoff and finer grids changed none by over 4%. In narrower gaps the spin reaches further, and the errors are larger: for Se⁺ in Si, in PBEsol, 512 sites on a mesh changed the nearest Si's coupling by about 20%, and a weaker one by over a factor of two. Each PAW file was tested on a few small radicals or free ions, against all-electron X2C in PySCF in the same functional, with the coupling's operator by our own code. Each isotope below has VASP's error in a for the worst test with s-like spin, and for the worst with pure p or d spin, whose a comes from polarisation alone, where there was such a test. Those errors are percentages of the all-electron HSE06 value, and a positive one lies on the side away from zero. With p or d spin, much of r²SCAN's and PBEsol's difference from HSE06 in a is this error in the core's treatment, so b and the atoms' spins compare the functionals more fairly. The field gradients weren't tested in that way. Quadrupole couplings of B, Zn, Ga, Ge and In may be somewhat off. Searching 61 defects again, with three times the random moves, found a lower state at 7 of their 183 stable charges (4%).", "definitions": "Couplings are for H = S·A·I, with the state's whole spin S, and include the sign of the isotope's magnetic moment. The isotropic part a is the contact term. The axial part b is half of the dipolar principal value of largest size, so an axial tensor has a + 2b along its axis and a − b across it. At g = 2, 28.0 MHz splits a line by 1 mT. Vzz is the electric field gradient's principal value of largest size, and η is |Vxx − Vyy|/|Vzz|. In the methods other than HSE06, b and Vzz are from the principal values whose axes lie nearest to HSE06's. An atom's spin is the net spin, in electrons, of all the space that is nearer to it than to any other atom, so a vacancy's is shared among its neighbours. The parts by angular momentum are those within its PAW sphere, which misses much of a diffuse orbital and can take in some of a neighbour's. Places are in Å from the defect's middle. They and the axes are in the Cartesian frame of the primitive cell below. A small v is a vacancy.", "notes": ["In the search this charge was never the lowest, at any Fermi level in the gap, so it would be seen only out of equilibrium, as after light or irradiation.", "In the search for starts this host's cell held electrons even around isovalent Zr, so a weakly held electron may be partly the host's own."], "structure_in_HSE06": {"in_words": "One La lies on a 7-fold site of Hf, with 8 O at 2.29 to 3.08 Å. One Y lies on a 7-fold site of Hf, with 7 O at 2.14 to 2.40 Å. Those two atoms are 3.72 Å apart.", "atoms_as_element_x_y_z_spin": ["La 0.08 -1.30 1.32 0.03", "Y -0.08 1.30 -1.32 -0.01", "O 0.72 -0.58 -1.93 0.00", "O -0.70 0.78 0.76 0.56", "O -1.31 2.74 -2.53 0.00", "O 1.32 2.35 0.08 0.00", "O 1.50 2.34 -2.56 0.00", "O -1.97 0.23 -1.97 0.00", "O -1.34 -2.50 2.68 0.00", "O 2.03 -0.31 0.47 0.00", "O 0.76 -0.38 3.40 0.00", "O -1.42 2.67 0.13 0.36", "O 1.33 -2.88 -0.01 0.01", "O -1.51 -2.52 -0.03 0.00", "O 1.44 -2.81 2.65 0.01"]}, "spin_on_all_atoms_by_element": {"HSE06": {"Hf": -0.01, "La": 0.04, "O": 0.99, "Y": -0.01}, "DD-PBE0": {"Hf": -0.01, "La": 0.04, "O": 0.98, "Y": -0.01}, "r²SCAN": {"Hf": -0.01, "La": 0.04, "O": 0.98, "Y": -0.01}, "PBEsol": {"Hf": -0.01, "La": 0.04, "O": 0.97, "Y": 0.0}}, "isotopes": {"¹³⁹La": {"I": "7/2", "γ/2π_MHz/T": 6.061, "Q_barn": 0.2, "natural_abundance_percent": 99.91, "tests_on_radicals": {"with pure d spin": "none", "with s-like spin": {"all_electron_a_in_HSE06_MHz": 2920, "VASP's_error_percent": {"HSE06": -8, "r²SCAN": -11, "PBEsol": -17}}, "VASP's_error_in_b_in_HSE06_percent": -2}}, "⁸⁹Y": {"I": "1/2", "γ/2π_MHz/T": -2.095, "natural_abundance_percent": 100.0, "tests_on_radicals": {"with pure d spin": "none", "with s-like spin": {"all_electron_a_in_HSE06_MHz": -782, "VASP's_error_percent": {"HSE06": 3, "r²SCAN": 4, "PBEsol": 3}}, "VASP's_error_in_b_in_HSE06_percent": 8}}, "¹⁷O": {"I": "5/2", "γ/2π_MHz/T": -5.774, "Q_barn": -0.0256, "natural_abundance_percent": 0.038, "tests_on_radicals": {"with s-like spin": {"all_electron_a_in_HSE06_MHz": -275, "VASP's_error_percent": {"HSE06": 3, "r²SCAN": 15, "PBEsol": 6}}, "with pure p spin": {"all_electron_a_in_HSE06_MHz": -58.8, "VASP's_error_percent": {"HSE06": 5, "r²SCAN": 69, "PBEsol": 19}}, "VASP's_error_in_b_in_HSE06_percent": 2}}, "¹⁷⁷Hf": {"I": "7/2", "γ/2π_MHz/T": 1.728, "Q_barn": 3.37, "natural_abundance_percent": 18.6, "tests_on_radicals": {"with pure d spin": "none", "with s-like spin": {"all_electron_a_in_HSE06_MHz": 511, "VASP's_error_percent": {"HSE06": 10, "r²SCAN": 10, "PBEsol": 12}}, "VASP's_error_in_b_in_HSE06_percent": -7}}}, "about_the_shells": "No symmetry was imposed on the runs. The approximate point group has those of the crystal's operations that keep the nearby atoms within 0.07 Å (0.2 Å in a flexible network, if its bonds match), and the main spins and their couplings within 15%, in HSE06 or on a mesh if one was run. Spins and tensors are averaged over it, since the supercell and its k-point often have less symmetry than the defect. Where they split like nuclei by more than that, the group found is too low. A shell is the nuclei of one element that lie about as far from the defect's middle and whose principal values match within about 5% of the largest, by symmetry or by chance. Its values are their mean, and its place, neighbours and axis are those of one of them. Only the defect's own atoms, those with the most spin and the most strongly coupled are given, and none that lies nearly as close to the defect's image in the next cell. The values are for one frozen structure, whose spin can be gathered on fewer atoms than ESR finds. A real centre that hops or tunnels between like distortions shows their average, and one on another of the host's sites may differ.", "approximate_point_group": "C1", "shells": [{"nucleus": "¹³⁹La", "count": 1, "role": "the defect's own", "place_Å": "0.08 -1.30 1.32", "from_the_nearest_atom_with_the_most_spin_Å": 2.29, "neighbours": "8 O at 2.29 to 3.08 Å", "spin_on_each_atom": {"HSE06": 0.035, "DD-PBE0": 0.035, "r²SCAN": 0.036, "PBEsol": 0.038}, "spin_in_its_sphere_in_HSE06": {"s": 0.004, "p": 0.022, "d": 0.007, "f": 0.005}, "isotropic_a_MHz": {"HSE06": 148, "DD-PBE0": 142, "r²SCAN": 157, "PBEsol": 97.6}, "axial_b_MHz": {"HSE06": 55.4, "DD-PBE0": 55.6, "r²SCAN": 57.7, "PBEsol": 58.4}, "principal_values_in_HSE06_MHz": [259, 92.6, 92.1], "axis_of_b_in_HSE06": "-0.36 0.91 -0.20"}, {"nucleus": "⁸⁹Y", "count": 1, "role": "the defect's own", "place_Å": "-0.08 1.30 -1.32", "from_the_nearest_atom_with_the_most_spin_Å": 2.23, "neighbours": "7 O at 2.14 to 2.40 Å", "spin_on_each_atom": {"HSE06": -0.006, "DD-PBE0": -0.006, "r²SCAN": -0.005, "PBEsol": -0.003}, "spin_in_its_sphere_in_HSE06": {"s": -0.002, "p": -0.004, "d": -0.007, "f": 0.002}, "isotropic_a_MHz": {"HSE06": 7.85, "DD-PBE0": 7.42, "r²SCAN": 6.06, "PBEsol": 4.93}, "axial_b_MHz": {"HSE06": -0.52, "DD-PBE0": -0.53, "r²SCAN": -0.55, "PBEsol": -0.63}, "principal_values_in_HSE06_MHz": [8.7, 8.05, 6.8], "axis_of_b_in_HSE06": "-0.11 0.80 -0.60"}, {"nucleus": "¹⁷O", "count": 1, "role": "the one with the most spin in HSE06", "place_Å": "-0.70 0.78 0.76", "neighbours": "1 Hf at 2.06 Å, 1 O at 2.12 Å, 1 Y at 2.23 Å and 1 La at 2.29 Å", "spin_on_each_atom": {"HSE06": 0.56, "DD-PBE0": 0.549, "r²SCAN": 0.514, "PBEsol": 0.451}, "spin_in_its_sphere_in_HSE06": {"s": 0.011, "p": 0.486}, "isotropic_a_MHz": {"HSE06": -57.2, "DD-PBE0": -52.9, "r²SCAN": -81.0, "PBEsol": -35.0}, "core's_part_of_a_in_HSE06_MHz": 78.7, "axial_b_MHz": {"HSE06": -91.6, "DD-PBE0": -89.9, "r²SCAN": -84.7, "PBEsol": -71.9}, "principal_values_in_HSE06_MHz": [-240, 35.2, 33.6], "axis_of_b_in_HSE06": "-0.17 0.93 -0.32", "quadrupole_coupling_eQVzz/h_MHz": {"HSE06": -9.79, "DD-PBE0": -9.53, "r²SCAN": -8.6, "PBEsol": -7.05}, "η_in_HSE06": 0.14}, {"nucleus": "¹⁷O", "count": 1, "place_Å": "-1.42 2.67 0.13", "from_the_nearest_atom_with_the_most_spin_Å": 2.12, "neighbours": "1 O at 2.12 Å, 3 Hf at 2.18 to 2.23 Å and 1 Y at 2.40 Å", "spin_on_each_atom": {"HSE06": 0.356, "DD-PBE0": 0.357, "r²SCAN": 0.343, "PBEsol": 0.326}, "spin_in_its_sphere_in_HSE06": {"s": 0.01, "p": 0.308}, "isotropic_a_MHz": {"HSE06": -65.8, "DD-PBE0": -61.9, "r²SCAN": -76.8, "PBEsol": -42.5}, "core's_part_of_a_in_HSE06_MHz": 50.3, "axial_b_MHz": {"HSE06": -58.9, "DD-PBE0": -58.8, "r²SCAN": -56.6, "PBEsol": -51.7}, "principal_values_in_HSE06_MHz": [-184, -7.11, -6.82], "axis_of_b_in_HSE06": "-0.38 0.91 -0.15", "quadrupole_coupling_eQVzz/h_MHz": {"HSE06": -5.67, "DD-PBE0": -5.67, "r²SCAN": -5.26, "PBEsol": -4.74}, "η_in_HSE06": 0.47}, {"nucleus": "¹⁷⁷Hf", "count": 1, "place_Å": "-2.58 1.32 1.40", "from_the_nearest_atom_with_the_most_spin_Å": 2.06, "neighbours": "7 O at 2.03 to 2.27 Å", "spin_on_each_atom": {"HSE06": -0.015, "DD-PBE0": -0.014, "r²SCAN": -0.014, "PBEsol": -0.01}, "spin_in_its_sphere_in_HSE06": {"s": -0.001, "p": -0.001, "d": -0.015}, "isotropic_a_MHz": {"HSE06": -25.6, "DD-PBE0": -24.4, "r²SCAN": -22.4, "PBEsol": -17.9}, "axial_b_MHz": {"HSE06": -0.76, "DD-PBE0": -0.73, "r²SCAN": -0.69, "PBEsol": -0.56}, "principal_values_in_HSE06_MHz": [-27.1, -25.3, -24.4], "axis_of_b_in_HSE06": "-0.62 0.03 0.78"}, {"nucleus": "¹⁷⁷Hf", "count": 1, "place_Å": "-2.82 3.63 -1.24", "from_the_nearest_atom_with_the_most_spin_Å": 4.07, "neighbours": "7 O at 2.04 to 2.25 Å", "spin_on_each_atom": {"HSE06": 0.008, "DD-PBE0": 0.008, "r²SCAN": 0.007, "PBEsol": 0.008}, "spin_in_its_sphere_in_HSE06": {"p": 0.002, "d": 0.004}, "isotropic_a_MHz": {"HSE06": 15.5, "DD-PBE0": 15.3, "r²SCAN": 12.5, "PBEsol": 8.96}, "axial_b_MHz": {"HSE06": 4.69, "DD-PBE0": 4.78, "r²SCAN": 4.72, "PBEsol": 4.9}, "principal_values_in_HSE06_MHz": [24.9, 10.9, 10.7], "axis_of_b_in_HSE06": "0.78 -0.27 0.57"}, {"nucleus": "¹⁷O", "count": 1, "place_Å": "1.44 -2.81 2.65", "from_the_nearest_atom_with_the_most_spin_Å": 4.59, "neighbours": "3 Hf at 2.11 to 2.24 Å and 1 La at 2.43 Å", "spin_on_each_atom": {"HSE06": 0.014, "DD-PBE0": 0.015, "r²SCAN": 0.022, "PBEsol": 0.028}, "spin_in_its_sphere_in_HSE06": {"s": 0.001, "p": 0.013}, "isotropic_a_MHz": {"HSE06": -3.49, "DD-PBE0": -3.34, "r²SCAN": -4.58, "PBEsol": -2.55}, "core's_part_of_a_in_HSE06_MHz": 2.15, "axial_b_MHz": {"HSE06": -2.6, "DD-PBE0": -2.72, "r²SCAN": -3.81, "PBEsol": -4.54}, "principal_values_in_HSE06_MHz": [-8.68, -0.9, -0.87], "axis_of_b_in_HSE06": "0.61 -0.60 0.52", "quadrupole_coupling_eQVzz/h_MHz": {"HSE06": -1.61, "DD-PBE0": -1.6, "r²SCAN": -1.54, "PBEsol": -1.38}, "η_in_HSE06": 0.87}, {"nucleus": "¹⁷⁷Hf", "count": 1, "place_Å": "0.20 3.60 1.35", "from_the_nearest_atom_with_the_most_spin_Å": 3.02, "neighbours": "7 O at 2.04 to 2.23 Å", "spin_on_each_atom": {"HSE06": -0.006, "DD-PBE0": -0.005, "r²SCAN": -0.005, "PBEsol": -0.004}, "spin_in_its_sphere_in_HSE06": {"d": -0.005}, "isotropic_a_MHz": {"HSE06": -6.51, "DD-PBE0": -6.37, "r²SCAN": -6.59, "PBEsol": -5.99}, "axial_b_MHz": {"HSE06": -0.28, "DD-PBE0": -0.27, "r²SCAN": -0.29, "PBEsol": -0.23}, "principal_values_in_HSE06_MHz": [-7.06, -6.37, -6.11], "axis_of_b_in_HSE06": "0.66 0.33 0.67"}], "agreement_between_methods": {"about": "Each is against HSE06. The overlap is 1 − Σ|s − s′|/Σ(|s| + |s′|) over all atoms, and is 1 where their spins are the same. The counts and the mean are over the shells above that have a principal value of 5 MHz or more in HSE06, and the mean is of the changes' sizes, in the principal value whose axis lies nearest to that of HSE06's largest. DD-PBE0 has nearly HSE06's share of exact exchange in this host, so their agreement is little test.", "DD-PBE0": {"overlap_of_the_atoms'_spins": 0.99, "shells_with_the_same_sign_of_a": "8 of 8", "same_strongest_shell": true, "mean_change_in_the_largest_principal_value_percent": 3}, "r²SCAN": {"overlap_of_the_atoms'_spins": 0.94, "shells_with_the_same_sign_of_a": "8 of 8", "same_strongest_shell": true, "mean_change_in_the_largest_principal_value_percent": 13}, "PBEsol": {"overlap_of_the_atoms'_spins": 0.87, "shells_with_the_same_sign_of_a": "8 of 8", "same_strongest_shell": true, "mean_change_in_the_largest_principal_value_percent": 24}}, "host_crystal": {"space_group": "Pca2_1", "primitive_cell_Å": ["0.0000 5.0301 0.0000", "0.0000 0.0000 5.0588", "5.2461 0.0000 0.0000"], "supercell_matrix": [[-2, 1, -1], [1, -2, -1], [-1, -2, 1]], "nearest_image_Å": 12.4}, "run_times": ["a rough start in PBEsol or PBEsol+U, an HSE06 relaxation, and the couplings in HSE06 and then in the three other methods, in VASP (144 atoms): 7,968 s on 16 vCPUs (AMD EPYC)."]}